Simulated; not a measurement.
{"formula": "Cd2Ge7O16", "space_group": "P-4b2", "property": "elastic stiffness", "method": {"name": "r²SCAN, from the stresses under strains of about 1% with the atoms relaxed, at 0 K", "program": "dft", "known_error": "In our tests of r²SCAN on semiconductors and insulators without moments, the bulk modulus was typically 6% from the measured one (167 crystals), and the shear modulus 4%, mostly too high (57)."}, "notes": ["The constants are the independent ones, in Voigt's notation, with x along a and y in the plane of a and b.", "The first three moduli are a polycrystal's, as Hill's means of Reuss's and Voigt's bounds, and they give the sound speeds and the Debye temperature. The hydrostatic bulk modulus is a single crystal's, in the limit of zero pressure. The minimum conductivity is Cahill's estimate of what vibrations alone would carry in the same solid fully disordered, at high temperature, and isn't the crystal's.", "An elastically stable crystal can still have unstable vibrations.", "The remaining notes are on the crystal's structure and ground state.", "The gap in r²SCAN is typically 20 to 30% too narrow, by our tests."], "structure": {"cell": {"a": 11.297, "c": 4.648}, "sites": [["Cd", "4g", 0.1636, 0.6636, 0], ["Ge", "2d", 0, 0.5, 0.5], ["Ge", "4g", 0.3648, 0.8648, 0], ["Ge", "8i", 0.0692, 0.1855, 0.4903], ["O", "8i", 0.0007, 0.3818, 0.2513], ["O", "8i", 0.03, 0.2805, 0.7729], ["O", "8i", 0.0649, 0.8611, 0.3337], ["O", "8i", 0.1735, 0.2322, 0.2295]], "relaxed_in": "r²SCAN", "starting_structure": "a calculated one from the Materials Project"}, "values": {"bulk_modulus_GPa": 131, "shear_modulus_GPa": 41.7, "young_modulus_GPa": 113, "poisson_ratio": 0.36, "elastically_stable": true, "elastic_constants_GPa": {"C11": 170, "C12": 124, "C13": 89.8, "C33": 238, "C44": 43.1, "C66": 43.9}, "density_g_per_cm3": 5.54, "hydrostatic_bulk_modulus_GPa": 131, "bulk_modulus_bounds_GPa": [131, 132], "shear_modulus_bounds_GPa": [39.2, 44.3], "universal_anisotropy_index": 0.66, "bulk_over_shear_modulus": 3.15, "young_moduli_along_x_y_z_GPa": [76.1, 76.1, 183], "linear_compressibilities_along_x_y_z_per_TPa": [2.75, 2.75, 2.13], "longitudinal_sound_speed_km_per_s": 5.81, "transverse_sound_speed_km_per_s": 2.75, "mean_sound_speed_km_per_s": 3.09, "debye_temperature_K": 403, "minimum_lattice_thermal_conductivity_W_per_m_K": 1.2}, "measured": ["Measured: density 5.6 g/cm³."], "ground_state": {"method": "r²SCAN", "program": "dft", "energy_above_hull_meV_per_atom": 12, "magnetic_order": "none"}, "run_times": {"this_property": ["r²SCAN relaxation in a fixed cell for the elastic constants, 5 runs (50 atoms, 32 k-points): from 28 s (3 steps) to 83 s (5 steps) on 16 vCPUs, summing to 4.8 min."]}}